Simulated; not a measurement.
{"series": "Ions by the loss of X from GaEtX, in the gas", "what_changes": "the ligand X", "about": "These values are gathered from the members' own records, and the series may have further members that aren't given here. A pair of members is compared in the methods that have both. The methods disagree on it if two put it in opposite orders, each by more than any stated margin, and it's otherwise too close to tell if one is within that margin. Signs are counted likewise. A percentage is null where the mean size is within the margin. Agreement between methods doesn't show that they're right.", "quantities": [{"quantity": "the threshold at 0 K of dissociative attachment, with the electron on what is lost, in eV", "methods_and_checks": ["A threshold is the least energy that an electron has to bring for the parts at rest, with no barrier or resonance calculated, and a negative one means that the step gives out energy. Single points in PySCF, in a triple-zeta basis with diffuse functions (quadruple zeta for CCSD(T)), on ωB97X-D3(BJ) structures, with a shared spin–orbit shift and, unless the value is vertical, zero-point energy. A member may never have been made. Each ion has the lowest form that any start reached. Other isomers weren't searched for, and may lie lower. Thresholds of attachment aren't checked against measurements."], "members": [{"member": "e⁻ + GaHEt → GaEt + H⁻ (X = H)", "ωB97M-V": 0.86, "PBE0-D3(BJ)": 1.08, "r²SCAN-D4": 1.14, "B2GP-PLYP-D3(BJ)": 1.09, "CCSD(T)": 0.89}, {"member": "e⁻ + GaMeEt → GaEt + CH3⁻ (X = Me)", "ωB97M-V": 1.38, "PBE0-D3(BJ)": 1.58, "r²SCAN-D4": 1.62, "B2GP-PLYP-D3(BJ)": 1.48, "CCSD(T)": 1.36}, {"member": "e⁻ + GaEt2 → GaEt + C2H5⁻ (X = Et)", "ωB97M-V": 1.44, "PBE0-D3(BJ)": 1.66, "r²SCAN-D4": 1.69, "B2GP-PLYP-D3(BJ)": 1.57, "CCSD(T)": 1.45}, {"member": "e⁻ + GaEtCl → GaEt + Cl⁻ (X = Cl)", "ωB97M-V": -0.6, "PBE0-D3(BJ)": -0.4, "r²SCAN-D4": -0.29, "B2GP-PLYP-D3(BJ)": -0.49, "CCSD(T)": -0.57}], "agreement": {"margin": 0.05, "all methods": {"on_each_member's_sign": {"agree": 4, "disagree": 0}, "on_each_pair's_order": {"agree": 6, "disagree": 0}}, "PBE0-D3(BJ) against ωB97M-V": {"on_each_member's_sign": {"agree": 4, "disagree": 0}, "on_each_pair's_order": {"agree": 6, "disagree": 0}, "mean_difference": 0.21, "mean_absolute_difference_as_percent_of_the_mean_size": 19.6, "mean_absolute_difference_in_changes_between_members_as_percent_of_their_mean_size": 1.2}, "r²SCAN-D4 against ωB97M-V": {"on_each_member's_sign": {"agree": 4, "disagree": 0}, "on_each_pair's_order": {"agree": 6, "disagree": 0}, "mean_difference": 0.27, "mean_absolute_difference_as_percent_of_the_mean_size": 25.2, "mean_absolute_difference_in_changes_between_members_as_percent_of_their_mean_size": 3.6}, "B2GP-PLYP-D3(BJ) against ωB97M-V": {"on_each_member's_sign": {"agree": 4, "disagree": 0}, "on_each_pair's_order": {"agree": 6, "disagree": 0}, "mean_difference": 0.143, "mean_absolute_difference_as_percent_of_the_mean_size": 13.3, "mean_absolute_difference_in_changes_between_members_as_percent_of_their_mean_size": 6.2}, "CCSD(T) against ωB97M-V": {"on_each_member's_sign": {"agree": 4, "disagree": 0}, "on_each_pair's_order": {"agree": 6, "disagree": 0}, "mean_difference": 0.0125, "mean_absolute_difference_as_percent_of_the_mean_size": 2.1, "mean_absolute_difference_in_changes_between_members_as_percent_of_their_mean_size": 2.6}}}, {"quantity": "the threshold at 0 K of dissociative ionisation, in eV", "methods_and_checks": ["A threshold is the least energy that an electron has to bring for the parts at rest, with no barrier or resonance calculated, and a negative one means that the step gives out energy. Single points in PySCF, in a triple-zeta basis with diffuse functions (quadruple zeta for CCSD(T)), on ωB97X-D3(BJ) structures, with a shared spin–orbit shift and, unless the value is vertical, zero-point energy. A member may never have been made. Each ion has the lowest form that any start reached. Other isomers weren't searched for, and may lie lower. The check that follows covers only the members that are marked as within it. On 16 measured thresholds of dissociative ionisation (of halomethanes, three hydrides and three carbonyls), ωB97M-V is off by a mean of 0.25 eV (2.1%), which passes the limit of 3% that was set beforehand, as do its trends."], "members": [{"member": "e⁻ + GaHEt → GaEt⁺ + H + 2 e⁻ (X = H)", "ωB97M-V": 8.99, "PBE0-D3(BJ)": 8.92, "r²SCAN-D4": 9.07, "B2GP-PLYP-D3(BJ)": 8.93, "CCSD(T)": 9.09}, {"member": "e⁻ + GaMeEt → GaEt⁺ + CH3 + 2 e⁻ (X = Me)", "ωB97M-V": 8.81, "PBE0-D3(BJ)": 8.77, "r²SCAN-D4": 8.74, "B2GP-PLYP-D3(BJ)": 8.77, "CCSD(T)": 8.89}, {"member": "e⁻ + GaEt2 → GaEt⁺ + C2H5 + 2 e⁻ (X = Et)", "ωB97M-V": 8.57, "PBE0-D3(BJ)": 8.53, "r²SCAN-D4": 8.5, "B2GP-PLYP-D3(BJ)": 8.56, "CCSD(T)": 8.7}, {"member": "e⁻ + GaEtCl → GaEt⁺ + Cl + 2 e⁻ (X = Cl)", "ωB97M-V": 10.37, "PBE0-D3(BJ)": 10.38, "r²SCAN-D4": 10.53, "B2GP-PLYP-D3(BJ)": 10.36, "CCSD(T)": 10.42}], "agreement": {"margin": 0.05, "all methods": {"on_each_member's_sign": {"agree": 4, "disagree": 0}, "on_each_pair's_order": {"agree": 6, "disagree": 0}}, "PBE0-D3(BJ) against ωB97M-V": {"on_each_member's_sign": {"agree": 4, "disagree": 0}, "on_each_pair's_order": {"agree": 6, "disagree": 0}, "mean_difference": -0.035, "mean_absolute_difference_as_percent_of_the_mean_size": 0.4, "mean_absolute_difference_in_changes_between_members_as_percent_of_their_mean_size": 4.3}, "r²SCAN-D4 against ωB97M-V": {"on_each_member's_sign": {"agree": 4, "disagree": 0}, "on_each_pair's_order": {"agree": 6, "disagree": 0}, "mean_difference": 0.025, "mean_absolute_difference_as_percent_of_the_mean_size": 1.0, "mean_absolute_difference_in_changes_between_members_as_percent_of_their_mean_size": 15.1}, "B2GP-PLYP-D3(BJ) against ωB97M-V": {"on_each_member's_sign": {"agree": 4, "disagree": 0}, "on_each_pair's_order": {"agree": 6, "disagree": 0}, "mean_difference": -0.03, "mean_absolute_difference_as_percent_of_the_mean_size": 0.3, "mean_absolute_difference_in_changes_between_members_as_percent_of_their_mean_size": 3.2}, "CCSD(T) against ωB97M-V": {"on_each_member's_sign": {"agree": 4, "disagree": 0}, "on_each_pair's_order": {"agree": 6, "disagree": 0}, "mean_difference": 0.09, "mean_absolute_difference_as_percent_of_the_mean_size": 1.0, "mean_absolute_difference_in_changes_between_members_as_percent_of_their_mean_size": 4.7}}}]}